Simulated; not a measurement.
{"formula": "NaHg(SO4)F", "space_group": "C2/c", "property": "effective masses", "method": {"name": "r²SCAN without spin–orbit coupling or phonons, as the bare bands' conductivity masses, averaged over each edge's carriers at 300 K", "program": "The DFT code and BoltzTraP2 26.3.1", "known_error": "We have no test on bands as narrow as its holes', whose masses depend strongly on the functional, and whose real carriers often hop as small polarons, while in our tests the electrons' masses of 12 semiconductors were 8% off HSE06's."}, "notes": ["A carrier's mass is the harmonic mean over directions.", "The distance to the next band is the least at one k-point, among the states within 0.1 eV of the edge.", "Spin–orbit coupling on its heavy atoms can change the masses markedly.", "Coordinates of k are in the reciprocal axes of the conventional cell.", "The remaining notes are on the crystal's structure and ground state.", "The gap in r²SCAN is typically 20 to 30% too narrow, by our tests."], "structure": {"cell": {"a": 6.756, "b": 8.984, "c": 7.719, "beta": 108.06}, "sites": [["Na", "4e", 0, 0.359, 0.25], ["Hg", "4a", 0, 0, 0], ["S", "4e", 0, 0.6944, 0.25], ["O", "8f", 0.1286, 0.4011, 0.8984], ["O", "8f", 0.1365, 0.2083, 0.6784], ["F", "4e", 0, 0.1149, 0.25]], "relaxed_in": "r²SCAN", "starting_structure": "a calculated one from the Open Quantum Materials Database"}, "values": {"electron_mass_mₑ": 0.69, "electron_masses_by_direction_mₑ": {"at 9° from the normal to the ab plane": 0.58, "along b": 0.69, "at 9° from a": 0.85}, "electron_density_of_states_mass_mₑ": 0.68, "effective_density_of_conduction_states_at_300_K_per_cm3": 1.4e+19, "conduction_bottom_at": "Γ", "distance_to_the_next_conduction_band_eV": 1.8, "hole_mass_mₑ": 3.4, "hole_masses_by_direction_mₑ": {"at 3° from c": 1.6, "along b": 4.1, "at 3° from the normal to the bc plane": 29}, "hole_density_of_states_mass_mₑ": 6.5, "effective_density_of_valence_states_at_300_K_per_cm3": 4.2e+20, "valence_top_at": "zone-boundary point k = (0.5, 0.5, 0)", "distance_to_the_next_valence_band_eV": 0.16}, "ground_state": {"method": "r²SCAN", "program": "dft", "energy_above_hull_meV_per_atom": 30, "magnetic_order": "none"}, "run_times": {"this_property": ["r²SCAN single point with band energies, 5 runs (16 atoms, 45 k-points): from 6 s (bands at 70 k-points) to 29 s (bands at 296 k-points) on 16 vCPUs (Intel Xeon), summing to 94 s.", "BoltzTraP2, band interpolation and Boltzmann transport (16 atoms, 4 bands, 587 irreducible k-points): 5 s on 4 vCPUs (AMD EPYC).", "Together these used 25 vCPU-minutes."]}}